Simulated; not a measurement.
{"formula": "RbVBr3", "space_group": "P6_3/mmc", "property": "orbital make-up of the electronic states", "method": {"name": "r²SCAN+U+rVV10 (U = 1 eV on V), with Löwdin's projections of the states", "program": "our DFT code", "known_error": "In our tests on eleven compounds of Cr to Ni, VASP's U, which acts on other orbitals than our DFT code's, gave the d states 1 to 9 points more of the valence edge, in one made the lowest empty state another band's, and moved the d states' centre up by up to 0.4 eV and the anion's p down by up to 0.6 in the five where those were compared, while another choice of orbitals often changes a share by 10 to 60% of itself."}, "notes": ["Our DFT code projects the states on free atoms' orbitals, made orthogonal by Löwdin's method, and our own script averages over energy, so counts and shares are approximate.", "A shell's centre is the mean energy of the middle 80% of its filled states, over all its element's atoms, and its marks are the means around their 10% and 90% points. Its count includes its share of the bonds, so a formally empty shell has one too.", "Energies are from the valence-band top, and states are counted down to −17 eV. A shell may have gaps between its marks, so its centre is a mean and needn't be a level. Weight in a distant band can pull a mark far out, and the centre too.", "The U lowers the filled states of the shell that it acts on and raises the empty ones, so these figures depend on its size.", "The shares of the highest filled and the lowest empty state are means over any states that are degenerate with them. Those within 0.3 eV can differ, since a flatter band nearby can outweigh that state.", "The rest of the states lies in shells that aren't named, such as most elements' outer s, or in no orbital, as between the atoms. Most metals' empty p shells aren't projected on, so their neighbours' counts and shares take in part of that weight.", "These states are calculated without spin–orbit coupling, which would split Br 4p and Rb 4p.", "The remaining notes are on the crystal's structure and ground state.", "In our tests on five chlorides and bromides, the gap in r²SCAN with a U was up to 1.5 eV too narrow.", "r²SCAN+U+rVV10 can choose the wrong magnetic order, or give one to a crystal that really has none."], "values": {"filled_shells": {"Rb 4p": {"electrons_per_atom": 6.0, "centre_eV": -10.8, "lower_mark_eV": -10.8, "upper_mark_eV": -10.8}, "V 3d": {"electrons_per_atom": 3.7, "centre_eV": -0.91, "lower_mark_eV": -3.7, "upper_mark_eV": -0.1}, "Br 4p": {"electrons_per_atom": 5.6, "centre_eV": -2.95, "lower_mark_eV": -4.3, "upper_mark_eV": -1.8}}, "shares_within_0.3_eV_of_the_valence_band_top_percent": {"V 3d": 84, "Br 4p": 15, "the rest": 1}, "shares_within_0.3_eV_of_the_conduction_band_bottom_percent": {"V 3d": 79, "Br 4p": 13, "the rest": 7}, "shares_of_the_highest_filled_state_percent": {"V 3d": 83, "Br 4p": 17}, "shares_of_the_lowest_empty_state_percent": {"V 3d": 79, "Br 4p": 11, "the rest": 9}}, "structure": {"cell": {"a": 7.388, "c": 6.256}, "sites": [["Rb", "2c", "1/3", "2/3", 0.25], ["V", "2a", 0, 0, 0], ["Br", "6h", 0.8343, 0.6686, 0.25]], "relaxed_in": "r²SCAN+U+rVV10 (U = 1 eV on V)", "starting_structure": "a measured one from the Crystallography Open Database"}, "ground_state": {"method": "r²SCAN+U+rVV10", "program": "our DFT code", "energy_above_hull_meV_per_atom": 0, "magnetic_order": "antiferromagnetic"}, "notes_on_the_results": {"notes": ["The highest energy at which Rb 4p holds most of the states is −10.76 eV, and the next band begins 5.50 eV above that."]}, "run_times": {"this_property": ["Our DFT code, r²SCAN+U+rVV10 single point with density of states (20 atoms, 48 k-points, 360-point k-mesh for the density of states, spin-polarised): 53 s on 16 vCPUs (AMD EPYC)."]}}